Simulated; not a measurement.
{"formula": "Ce3IrI3", "space_group": "I4_132", "property": "a calculation that gave no result", "of": {"calculation": "magnetocrystalline anisotropy", "settings": {"functional": "r2SCAN", "self-consistent": false}}, "method": {"name": "magnetocrystalline anisotropy, for the crystal as relaxed in r²SCAN+rVV10", "program": "dft"}, "notes": ["The remaining notes are on the crystal's structure and ground state.", "r²SCAN leaves the 4f electron of trivalent Ce at the Fermi level, which can make an insulator a metal. A partly filled 4f shell has several states in r²SCAN, and a calculation can end in one that is up to 0.1 eV per atom above the lowest.", "Without a U, r²SCAN+rVV10 can turn an insulating oxide or halide with moments into a metal.", "r²SCAN+rVV10 can give a metal moments that are too large, or that the real one lacks, and can choose the wrong order."], "caution": "The crystal's structure or ground state is in some doubt; see the notes after the results.", "structure": {"cell": {"a": 12.413}, "sites": [["Ce", "24g", 0.125, 0.1044, 0.3544], ["Ir", "8a", 0.125, 0.125, 0.125], ["I", "24h", 0.125, 0.3862, 0.8638]], "relaxed_in": "r²SCAN+rVV10", "starting_structure": "a calculated one from the Materials Project"}, "ground_state": {"method": "r²SCAN+rVV10", "program": "dft", "energy_above_hull_meV_per_atom": 0, "magnetic_order": "ferrimagnetic", "kind_of_order_is_decided_in_this_method": false}, "notes_on_the_results": {"notes": ["The anisotropy is not settled, since the spins' response to spin–orbit coupling could not be solved.", "The remaining notes are on the crystal's structure and ground state.", "The magnetic order is undecided, since the lowest states are too close to rank with confidence.", "Relaxing the crystal in its magnetic order failed or led to another order, so its structure is not its own minimum.", "The ground state leaves out spin–orbit coupling, which would change its few states at the Fermi level."]}, "run_times": {"this_calculation": ["r²SCAN single point with force-theorem magnetic anisotropy, with its SCF unconverged (28 atoms, 4×4×4 k-mesh, spin-polarised): 45 min on 16 vCPUs (Intel Xeon).", "r²SCAN single point with force-theorem magnetic anisotropy, stopped by an error (28 atoms, 4×4×4 k-mesh, spin-polarised): 2.5 h on 32 vCPUs (Intel Xeon).", "Together these used 93 vCPU-hours."]}}